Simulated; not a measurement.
{"formula": "Ba4Si23", "space_group": "Pm-3n", "property": "Bader charges", "method": {"name": "r²SCAN, with Bader's analysis of the density", "program": "our DFT code", "known_error": "In our tests on over 100 crystals, our DFT code's and VASP's mean charges of an element differed by 0.01 e in the median, and by about 0.3 e at most, in perchlorates, where our DFT code's match a calculation with all the electrons."}, "notes": ["Sites are numbered by element in the order of the structure's list, and are given only where an element's atoms differ by 0.05 e or more.", "A Bader charge is not an oxidation state: in a salt it's usually smaller, and in an alloy it also counts how the atoms share the space.", "Our own script averages the atoms' charges, and gives any maximum of the density on a bond between two like atoms of a non-metal or metalloid to those atoms.", "Electrons between the atoms, as in an electride, count as an atom's unless the density has a maximum there.", "The remaining notes are on the crystal's structure and ground state.", "The measured crystal that matches it was made under high pressure, and may be only metastable at normal pressure."], "values": {"mean_charges_e": {"Ba": 1.25, "Si": -0.22}, "charges_of_unlike_sites_e": {"Ba1": 1.19, "Ba2": 1.27, "Si1": -0.14, "Si2": -0.14, "Si3": -0.29}, "mean_basin_volumes_Å3": {"Ba": 25.7, "Si": 19.7}}, "structure": {"cell": {"a": 10.354}, "sites": [["Ba", "2a", 0, 0, 0], ["Ba", "6c", 0.25, 0, 0.5], ["Si", "6d", 0.25, 0.5, 0], ["Si", "16i", 0.1854, 0.1854, 0.1854], ["Si", "24k", 0, 0.1211, 0.3065]], "relaxed_in": "r²SCAN", "starting_structure": "a measured one from the Crystallography Open Database"}, "ground_state": {"method": "r²SCAN", "program": "our DFT code", "energy_above_hull_meV_per_atom": 71, "magnetic_order": "none"}, "run_times": {"this_property": ["Our DFT code, r²SCAN single point with Bader charges (54 atoms, 5×5×5 k-mesh): 24 s on 16 vCPUs (AMD EPYC)."]}}